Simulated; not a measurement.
{"formula": "Sc6TeO12", "space_group": "R-3", "property": "point defect", "of": {"defect": "O vacancy", "site": ["O", "18f", 0.0252, 0.2182, 0.3959]}, "method": {"name": "r²SCAN supercell at one k-point, searched from several starting structures in PBEsol, corrected for its size, and set against HSE06's band edges", "program": "VASP 6.6.1, with our DFT code for the band edges and the permittivity, and pydefect 0.10.1 for the correction", "known_error": "Seven anion vacancies' levels were 0.6 eV from measured ones on average; formation energies were 0.5 eV off for Schottky and Frenkel pairs, nearly all in halides, and a like calculation of neutral oxygen vacancies was 0.8 eV off."}, "notes": ["The remaining notes are on the crystal's structure and ground state.", "The gap in r²SCAN is typically 20 to 30% too narrow, by our tests."], "caution": "Some of these results are doubtful; see the notes after them.", "structure": {"cell": {"a": 9.253, "c": 8.734}, "sites": [["Sc", "18f", 0.0342, 0.2491, 0.64], ["Te", "3a", 0, 0, 0], ["O", "18f", 0.0252, 0.2182, 0.3959], ["O", "18f", 0.0286, 0.1881, 0.8821]], "relaxed_in": "r²SCAN", "starting_structure": "a calculated one from the Materials Cloud three-dimensional crystals database, as copied in the data set Massive Atomic Diversity"}, "values": {"stable_charges": null, "transition_levels": null, "formation_energy_with_fermi_level_at_valence_band_top_eV": null, "formation_energy_with_fermi_level_in_mid_gap_eV": null}, "ground_state": {"method": "r²SCAN", "program": "our DFT code", "energy_above_hull_meV_per_atom": 0, "magnetic_order": "none"}, "notes_on_the_results": {"notes": ["Charges from +2 to −2 were calculated, in a supercell of 114 atoms whose images lie 11.1 Å apart. There, at one mean-value k-point, away from Γ, VASP relaxed 15 defect structures with PBEsol, and then, with r²SCAN, the best at each charge that the defect held. A relaxation stops, often at its first step in the second functional, once it is predicted to gain under 4 meV more in the first or 8 meV in the second, and that gain is counted. One that runs out of steps may have up to 50 meV left. The size correction (after Kumagai and Oba) uses a static permittivity of 17.1 to 18.2 by axis. Of two sites it is on the one that is lowest at a charge of +2, by 0.58 eV in PBEsol. Its other charges were started only there, and on another site its levels may differ.", "The band edges are HSE06's, by our DFT code, 5.4 eV apart. Aligned by the mean electrostatic potential, HSE06's valence-band top lies 0.71 eV below r²SCAN's, and its conduction-band bottom 0.44 eV above r²SCAN's, whose gap is 4.26 eV with the supercell's settings. These values leave out spin–orbit coupling, which hardly changes the ground state's gap. Unless it is said below, a deep level stays put while those edges move, so its depth changes by that edge's shift.", "The defect's levels aren't settled, since at a charge of −2 a run didn't finish or didn't settle.", "The study goes on without counting those runs of the defect, so none of the numbers below is settled. As the Fermi level rises through the gap, the defect's charge goes from +2 to 0, then −2. (+2/0) isn't settled: at a charge of +1, the search for a trapped electron found only one that has at most a quarter of its orbital on any one atom, and whose depth this method can't give. Such a carrier can still be a small polaron that one atom shares with its neighbours. By r²SCAN or r²SCAN+rVV10, with the self-interaction taken out, most that we examined had over two thirds of their orbital on seven atoms. Whatever that state's energy, the charges +2 and 0 cross 2.45 eV above the valence-band top and 2.95 eV below the conduction-band bottom. The charge of 0 may not be stable at all, since the state at a charge of +1 may lie lower. (0/−2) lies 3.69 eV above the valence-band top and 1.71 eV below the conduction-band bottom. It takes more than one electron at once (negative U), and there the charge −1 lies 0.52 eV higher.", "At a charge of +2, its 4 nearest Sc (at first 2.04 to 2.15 Å away) move by 0.1 to 0.4 Å outwards. At a charge of 0, one O atom nearby moves 2.5 Å, into the empty site (so that the vacancy is then on that atom's site), and then has 4 Sc at 2.08 to 2.17 Å. At a charge of −2, one O atom nearby moves 2.5 Å, into the empty site (so that the vacancy is then on that atom's site), and then has 4 Sc at 2.10 to 2.14 Å.", "Formation energy, not settled: 1.63 eV with the Fermi level in mid-gap (−3.27 eV at the valence-band top and −1.79 eV at the conduction-band bottom), under the conditions of growth that favour the defect most, with a chemical potential, counted from the element at 0 K, of −1.80 eV for O, in equilibrium with elemental Te and solid Sc₂O₃ from the Materials Project. Under the conditions that favour it least, it costs 0.70 eV more. Where the energy is below zero, the defect would form until it had moved the Fermi level.", "At a charge of −2 at least one starting structure didn't settle, or rearranged the whole cell, and is left out.", "These further numbers aren't settled. A state at a charge of +1 isn't counted, since a carrier might trap itself more deeply. If it is counted, then by r²SCAN's own states, at +2, +1, 0, −1 and −2, the metastable (+2/+1) lies 2.63 eV below the conduction-band bottom. At a charge of +1 the search for a trapped electron found one that is bound by 1.64 eV, but only 22% of it lies on its leading atom. The distortion that traps the electron costs 1.03 eV, so that its light would peak at 2.74 eV.", "At a charge of 0 and −2 the vacancy has moved from the site that is named to a neighbouring one, which may be of another kind. Only the nearest neighbours are listed, so longer bonds may be left out."]}, "run_times": {"this_property": ["Our DFT code, HSE06 single point with band energies (19 atoms, 3×3×3 k-mesh, bands at 5 k-points): 76 s on 16 vCPUs (AMD EPYC).", "Our DFT code, r²SCAN single point with band energies (19 atoms, 100 k-points, bands at 4 k-points): 11 s on 4 vCPUs (AMD EPYC).", "Our DFT code, r²SCAN DFPT Γ-point phonons, permittivity and Born charges with their ground state (19 atoms, 54 k-points, further k-points of its own for the field's response): 33 s on 16 vCPUs (AMD EPYC).", "pydefect, finite-size charge corrections, 21 runs: 2 to 5 s each on 4 vCPUs (AMD EPYC), summing to 65 s.", "Its runs, timed or not, include those on the perfect crystal, and any on an element, but not those behind its hull of competing phases."]}}